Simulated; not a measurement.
{"material": "amorphous Si₁₉Te₈₁", "nominal_atomic_percent": {"Si": 19.0, "Te": 81.0}, "how_its_cells_were_made": "A learned potential (a NEP) cooled 6 melts of about 100 atoms (starting temperature 1200 K) at 0.7 K/ps, under 0.3 GPa, and another, PET-MAD, annealed them. VASP, in r²SCAN+rVV10 without spin, then relaxed each glass's atoms and volume at 0 K. The melts were cooled under a load, which was chosen to bring six trial glasses near their measured densities. So fast a quench leaves more disorder than a real glass has, and the composition may really crystallise or unmix.", "cell": "Number 3 of 6. One cell's values scatter about the glass's.", "atoms_in_the_cell": {"Si": 19, "Te": 81}, "structure": {"method": "A learned potential's quench, last relaxed in r²SCAN+rVV10 by our DFT code.", "cubic_cell_side_angstrom": 15.304, "positions_angstrom": {"Si": [[0.25, 4.64, 5.3], [2.13, 12.05, 5.21], [9.75, 12.77, 5.01], [0.89, 14.92, 15.05], [7.38, 7.7, 9.59], [11.36, 13.72, 7.99], [3.39, 7.66, 13.35], [10.69, 5.92, 9.6], [4.06, 13.33, 4.65], [0.89, 11.11, 8.11], [1.66, 2.12, 12.46], [11.18, 2.19, 9.52], [12.38, 14.57, 11.51], [13.37, 4.88, 8.28], [3.97, 0.73, 7.59], [4.04, 0.36, 14.77], [6.64, 6.46, 4.0], [5.85, 4.27, 4.53], [0.62, 9.61, 11.59]], "Te": [[0.71, 13.34, 6.86], [0.28, 7.36, 2.05], [7.39, 4.34, 1.26], [9.45, 0.91, 2.43], [11.62, 6.43, 7.29], [3.96, 0.52, 5.05], [7.65, 2.13, 14.03], [13.9, 13.14, 12.89], [5.07, 10.38, 11.36], [9.92, 13.79, 11.59], [12.87, 5.28, 10.74], [1.67, 0.26, 10.76], [9.13, 6.68, 3.98], [1.01, 11.65, 2.99], [0.33, 2.11, 5.21], [12.03, 7.66, 0.19], [4.21, 9.31, 3.04], [9.25, 10.73, 14.37], [6.48, 9.95, 9.01], [9.98, 13.39, 14.35], [6.12, 1.96, 8.01], [7.63, 6.44, 7.43], [3.95, 2.58, 13.56], [0.01, 5.55, 13.42], [15.24, 1.84, 14.27], [6.57, 13.64, 9.41], [5.97, 5.93, 10.67], [4.48, 13.24, 2.11], [9.82, 4.91, 13.32], [0.39, 5.59, 7.63], [9.22, 3.85, 9.75], [2.65, 10.01, 6.6], [14.13, 13.7, 0.47], [2.17, 5.83, 4.11], [6.2, 12.89, 12.05], [1.17, 4.25, 11.24], [2.65, 13.88, 13.52], [3.87, 4.27, 6.06], [13.65, 1.74, 3.23], [1.88, 1.93, 8.5], [5.14, 2.25, 10.7], [13.36, 10.88, 2.81], [6.04, 12.02, 5.64], [11.66, 4.02, 0.06], [10.66, 9.94, 2.38], [6.45, 15.3, 0.14], [7.85, 2.95, 5.47], [9.99, 11.65, 8.55], [9.65, 7.93, 10.71], [0.46, 9.91, 14.11], [12.87, 2.48, 7.66], [5.47, 7.15, 1.87], [5.87, 8.03, 5.81], [12.35, 1.79, 11.76], [9.73, 0.25, 8.68], [15.15, 14.36, 3.21], [7.72, 14.21, 5.6], [5.41, 2.92, 2.43], [2.52, 0.34, 1.61], [9.46, 3.85, 3.28], [13.54, 9.29, 10.76], [11.47, 1.3, 0.59], [13.27, 5.14, 4.29], [2.39, 7.81, 11.02], [7.43, 0.91, 11.56], [9.77, 10.47, 6.02], [13.47, 13.95, 9.3], [6.44, 11.06, 2.59], [9.58, 12.53, 2.5], [5.76, 6.7, 13.32], [1.46, 11.73, 10.47], [3.3, 10.01, 14.24], [14.26, 9.54, 8.01], [2.23, 5.99, 14.95], [14.46, 4.22, 1.94], [13.61, 8.3, 3.81], [9.34, 7.11, 14.91], [4.02, 13.63, 8.42], [12.6, 9.71, 13.75], [11.91, 13.93, 5.55], [6.61, 10.94, 14.97]]}}, "density": {"method": "The volume that VASP's r²SCAN+rVV10 gave after the learned potential's quench.", "known_error": "It was about 4% under the measured density in 32 chalcogenide glasses and films.", "g_per_cm3": 5.04}, "thermal_conductivity": {"method": "Calculated by the harmonic theory of Allen and Feldman, in r²SCAN+rVV10 without spin, by our plane-wave PAW DFT code. That relaxed the cell's atoms again at its volume, to 0.003 eV/Å, and found its force constants by perturbation theory, at 300 eV and Γ. They were interpolated to 4×4×4 wavevectors. The long-ranged forces of the Born charges are left out in this cell, where the filled and empty levels at that k-point, which may be a defect's, lie within 0.5 eV, and the levels there are smeared by 0.05 eV. A mode's diffusivity sums its couplings to the others by the heat flux, and we gave that sum's delta function a Gaussian's standard deviation of 0.29 meV, which is four spacings of the lower half of the modes. The modes have Bose–Einstein statistics, and the structure is frozen at every temperature. Anharmonicity, the long free paths of sound waves, any electrons' heat and a film's interfaces are left out.", "known_error": "It usually reads low, and it failed its check on changes. For about 35 chalcogenide glasses and films at room temperature, it gave a median of about 0.75 of the measured value, and 0.6 to 1.15 for eight in ten. Most bulk selenides read about 0.7, as did Ge₂Sb₂Te₅, the best-measured film, while one laboratory's films and two Te-rich glasses mostly read high. It followed the changes among bulk Ge–Ga–Se glasses, but among like tellurides it did worse than assuming none. Other temperatures are unchecked, and many such glasses soften or crystallise below 600 K.", "at_300_k_w_per_m_k": 0.113, "along_x_y_and_z_at_300_k_w_per_m_k": [0.11, 0.106, 0.124], "by_temperature_w_per_m_k": {"100 K": 0.107, "150 K": 0.111, "200 K": 0.112, "250 K": 0.113, "300 K": 0.113, "400 K": 0.114, "500 K": 0.114, "600 K": 0.114}}, "run_times": ["r²SCAN+rVV10 relaxation, perturbation theory and Allen–Feldman sums in our DFT code (100 atoms): 2,797 s on 16 vCPUs (AMD EPYC)."]}